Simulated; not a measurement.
{"property": "capture of carriers at a defect's level", "host": "monoclinic HfO₂", "formula": "HfO2", "space_group": "P2_1/c", "defect": "Nb on a site of Hf next to an interstitial O", "symbol": "Nb_Hf–O_i", "level": "(-1/-2)", "series": ["Capture at the levels of Nb_Hf–O_i in monoclinic HfO₂", "Capture at the (-1/-2) level of Nb_Hf in monoclinic HfO₂, alone and with a neighbouring defect", "Capture at the (-1/-2) level of O_i in monoclinic HfO₂, alone and with a neighbouring defect"], "method": "Every value is calculated by DFT, and not measured, in our plane-wave PAW DFT code. Each is under its method's name: the screened hybrid HSE06; DD-r²SCAN, which is r²SCAN with a share of 1/ε∞ = 0.22 of unscreened exact exchange; the middle-range hybrid HISS; or plain r²SCAN, whose gap is too narrow. The cell has 144 sites, on r²SCAN's lattice, with one mean-value k-point and smooth cutoffs centred on 510 eV (HSE06 and HISS) and 540 eV (DD-r²SCAN and r²SCAN). Each charge's start came from a search of many sites, shapes and spins in r²SCAN and HSE06, on an earlier build, or from further HSE06 relaxations that bettered it. HSE06 relaxed those starts. To find two states that a downhill path joins, one charge's structure is then given the other charge and relaxed. Each method relaxed both states at those spins, and followed each along the line through the minima, with closed shells kept unpolarised. Lower electronic states were searched for at both minima's structures, and not at the other points. The points take a looser SCF tolerance than the default, which moved a test's energy by under 0.2 meV. Where the carrier leaves its orbital on the defect, the difference of the two curves is extended as a straight line. Levels have Kumagai and Oba's correction (Phys. Rev. B 89, 195205), and count from that method's own band edges. The ions beyond the cell are added, as a second vibration that a point charge displaces, to the relaxation energies, Huang–Rhys factors, light, barriers and cross-sections. Cross-sections follow Alkauskas, Yan and Van de Walle (Phys. Rev. B 90, 075202), on each method's anharmonic curves. All take HSE06's electron–phonon coupling with the bands within 26 meV of the edge, uncorrected for the cell's charge, and a point charge's Sommerfeld factor at HSE06's harmonic mean mass. That analysis is by our own code. There is no spin–orbit coupling, dispersion term, vibrational entropy or narrowing of the gap by vibrations.", "lab_check": {"result": "This kind missed most of the marks that were set before it was compared with measurements. Only its levels passed. The figures are HSE06's, mostly for Si, Ge and GaN, and no gate oxide or silicon nitride was checked.", "levels": "Passed in HSE06 and DD-r²SCAN, and missed in the other two. 55 of 57 were found, and missed by 0.13 eV on average (10% of the gap), and by up to 0.67. DD-r²SCAN's missed by 0.13, HISS's by 0.18 and r²SCAN's by 0.28. Differences within a host missed by 0.14 eV, which is 90% of their mean size, though those over 0.2 eV had the right sign in 93% of pairs. The only three in oxides (Ga₂O₃ and ZnO) were all about 0.4 eV too shallow (34 to 71% of their depth). HSE06's gaps of GaN and AlN are 8% too narrow, and the other hybrids' 5 to 16% too wide. Oxides' gaps may be further off.", "relaxation_energies": "Missed. 20 were too large by 0.17 eV on average (53% of the measured mean), as an offset and not a factor, and the other hybrids' were larger still. In GaN about 0.07 eV of that comes from how the measured ones are defined. Changes within a host were good to 28%, and those over 0.1 eV had the right sign in 96% of pairs. Ten phonon energies were 37% too low, largely as they leave out the ions beyond the cell.", "light": "Missed. All 16 energies were too low, by 0.45 eV on average (17%; DD-r²SCAN's missed by 12% and HISS's by 11%) and by up to 1.3 in ZnO, though changes over 0.2 eV within a host all had the right sign. Ten widths in GaN were within 11% on average, but their order was unreliable.", "cross_sections": "Missed badly. 30 of 44 got a value. The 16 that release under three times their relaxation energy were off by a median factor of 10, and by up to 10⁵. The other 14 were off by a median factor of about 6,000, and by up to 10¹⁰ or more, nearly all too low, as were all 7 at attractive centres.", "barriers": "Missed. The cross-sections' own had a value for only 11, which missed by 0.02 eV on average, or as much as their size. Of the 16 classical barriers on the curves, 8 were under 0.1 eV, and the rest were 0.12 to 2.3 eV. So a high barrier or a small cross-section here doesn't show that the real capture is slow."}, "known_error": "A random sample, of 69 levels of 25 defects, was repeated in HSE06 in a cell about twice as large, at one k-point. In gaps over 2 eV the levels moved by 0.3% of the gap on average, the relaxation energies by 1.5% of their mean and the barriers by 5% of theirs. In narrower gaps those were 1.3%, 7% and 27%, the last mostly in a few cases. Cross-sections typically moved under twofold, but at worst by over 10⁵ (in Ge). By the later, fuller set of those repeats, about one in nine distances between the minima, and one in seven Huang–Rhys factors, moved by 10% or more. Searching 26 crossings in all coordinates changed their barriers by about 20% of their mean, and lowered 5 by over 0.1 eV. In a small cell, VASP's HSE06 repeated 172 sums of the two relaxation energies to 0.3% of their mean in the wider gaps, and to 0.5% in the narrower. In one more it ended in another electronic state, and was 55% higher. A barrier that rests on an extended curve is rough. Searching 61 defects again, with three times the random moves, found a lower state at 7 of their 183 stable charges (4%).", "definitions": "Q is the mass-weighted distance along the straight line from the higher charge's minimum (x = 0) to the lower's (x = 1). A charge's relaxation energy is its energy at the other's structure above its own minimum. Its phonon energy is from the cell's curvature along Q about that minimum, and its Huang–Rhys factor counts the phonons in its relaxation. A barrier on the curves is the least classical energy at which the two states meet, with the carrier at its band's edge. Tunnelling or a crossing off the line can make a real activation energy far lower, and a repulsive centre's field adds to it. Marcus's is (released − λ)²/4λ, for the mean relaxation energy λ, where the two are within twofold. A capture is inverted if it releases more than the final charge's relaxation energy. Light's energies are vertical ones, between the level and that band's edge. They're given where they lie in the gap and both charges keep the carrier on the defect, and don't show that it glows. A width is at half height, for a Gaussian. It takes one vibration along the line for all those in the cell, and so is narrower than they would give wherever soft and stiff ones both take part. A cross-section is for direct capture by many phonons alone, into one final structure, and is the coefficient over √(3kT/m), with the density-of-states mass. It leaves out capture through excited or hydrogen-like states, other vibrations, Auger capture and light, so a real one can be far larger. The carrier is taken to be in its band, though many oxides trap holes by themselves. A host's atom between the sites, with an empty site beside it, has sometimes just swung aside by about 1 Å, with its bonds whole. A small v is a vacancy.", "notes_with_values_in_HSE06_unless_they_name_another_method": ["In this host HSE06 traps a hole with no defect, about 0.11 eV from its band's edge. So a defect binds one only by as much as its level is deeper than that."], "band_gap_eV": {"HSE06": 5.72, "DD-r²SCAN": 6.58, "HISS": 6.58, "r²SCAN": 4.59}, "level_above_valence_band_eV": {"HSE06": 4.26, "DD-r²SCAN": 4.61, "HISS": 4.65, "r²SCAN": 3.62}, "distance_between_the_minima_u½Å": {"HSE06": 2.22, "DD-r²SCAN": 2.22, "HISS": 2.17, "r²SCAN": 2.13}, "longest_move_of_an_atom_Å": {"HSE06": 0.11, "DD-r²SCAN": 0.11, "HISS": 0.11, "r²SCAN": 0.1}, "part_of_each_relaxation_energy_from_ions_beyond_the_cell_eV": 0.28, "states": [{"charge": -1, "net_spin_μB": 0, "structure_in_HSE06": "One O lies between the sites, with 1 Nb at 1.98 Å, 2 Hf at 2.16 to 2.23 Å and 6 O at 2.27 to 2.73 Å. One Nb lies on a 7-fold site of Hf, with 8 O at 1.93 to 2.46 Å. Those two atoms are 1.98 Å apart. Of the host's other atoms, these have drawn together: O–Hf from 3.73 to 2.80 Å.", "relaxation_energy_eV": {"HSE06": 0.93, "DD-r²SCAN": 0.96, "HISS": 1.0, "r²SCAN": 0.85}, "phonon_energy_meV": {"HSE06": 34, "DD-r²SCAN": 35, "HISS": 37, "r²SCAN": 33}, "Huang_Rhys_factor": {"HSE06": 22.0, "DD-r²SCAN": 23.0, "HISS": 23.0, "r²SCAN": 21.0}}, {"charge": -2, "net_spin_μB": 1, "structure_in_HSE06": "One O lies between the sites, with 1 Nb at 2.08 Å, 2 Hf at 2.08 to 2.17 Å and 6 O at 2.32 to 2.70 Å. One Nb lies on a 7-fold site of Hf, with 8 O at 2.03 to 2.36 Å. Those two atoms are 2.08 Å apart. Of the host's other atoms, these have drawn together: O–Hf from 3.73 to 2.81 Å.", "relaxation_energy_eV": {"HSE06": 0.95, "DD-r²SCAN": 0.99, "HISS": 1.04, "r²SCAN": 0.86}, "phonon_energy_meV": {"HSE06": 33, "DD-r²SCAN": 34, "HISS": 36, "r²SCAN": 33}, "Huang_Rhys_factor": {"HSE06": 23.0, "DD-r²SCAN": 24.0, "HISS": 24.0, "r²SCAN": 21.0}}], "electron_capture": {"reaction": "Nb_Hf–O_i(-1) + e⁻ → Nb_Hf–O_i(-2)", "centre": "repulsive", "energy_released_eV": {"HSE06": 1.46, "DD-r²SCAN": 1.97, "HISS": 1.93, "r²SCAN": 0.97}, "barrier_rests_on_an_extended_curve_in": "r²SCAN", "barrier_on_the_curves_eV": {"HSE06": 0.07, "r²SCAN": 0.0}, "Marcus's_barrier_eV": {"HSE06": 0.07, "DD-r²SCAN": 0.25, "HISS": 0.2, "r²SCAN": 0.0}, "emitted_light_eV": {"HSE06": 0.51, "DD-r²SCAN": 0.98, "HISS": 0.89, "r²SCAN": 0.11}, "its_width_at_0_K_eV": {"DD-r²SCAN": 0.52, "HISS": 0.54}, "absorbed_light_that_frees_the_carrier_eV": {"HSE06": 2.39, "DD-r²SCAN": 2.92, "HISS": 2.93, "r²SCAN": 1.82}, "direct_multiphonon_cross_section_at_300_K_cm²": {"HSE06": 2.7e-18, "DD-r²SCAN": 5e-20, "HISS": 1.5e-19, "r²SCAN": 1.2e-17}, "its_range_among_the_hybrids_in_decades": 1.7, "in_HSE06": {"coupling_eV_per_u½Å": 0.01, "coupling_taken_at": "Nb_Hf–O_i(-2)", "Sommerfeld_factor_at_300_K": 0.009, "coefficient_at_300_K_cm³_per_s": 2.5e-11, "cross_section_cm²": {"150 K": 4.5e-19, "450 K": 6.7e-18}, "its_activation_energy_near_300_K_eV": 0.06}}, "hole_capture": {"reaction": "Nb_Hf–O_i(-2) + h⁺ → Nb_Hf–O_i(-1)", "centre": "attractive", "energy_released_eV": {"HSE06": 4.26, "DD-r²SCAN": 4.61, "HISS": 4.65, "r²SCAN": 3.62}, "barrier_on_the_curves_eV": {"HSE06": "over 2.5", "DD-r²SCAN": "over 2.5", "HISS": "over 2.5", "r²SCAN": "over 2.5"}, "Marcus's_barrier_eV": {"HSE06": "over 2.5", "DD-r²SCAN": "over 2.5", "HISS": "over 2.5", "r²SCAN": 2.22}, "emitted_light_eV": {"HSE06": 3.33, "DD-r²SCAN": 3.66, "HISS": 3.64, "r²SCAN": 2.76}, "its_width_at_0_K_eV": {"HSE06": 0.49, "DD-r²SCAN": 0.5, "HISS": 0.51, "r²SCAN": 0.48}, "absorbed_light_that_frees_the_carrier_eV": {"HSE06": 5.21, "DD-r²SCAN": 5.6, "HISS": 5.68, "r²SCAN": 4.48}, "doubts_on_the_cross_section": "In HSE06 the capture releases over three times its relaxation energy, where one vibration gives far too little, and other routes usually take over. The coupling along the line is very weak, as it is where symmetry forbids it, so other vibrations, or a band just past the edge, may carry the capture. An attractive centre often captures much faster through its hydrogen-like states.", "direct_multiphonon_cross_section_at_300_K_cm²": {"HSE06": "under 1e-24", "DD-r²SCAN": "under 1e-24", "HISS": "under 1e-24", "r²SCAN": "under 1e-24"}, "in_HSE06": {"coupling_eV_per_u½Å": 0.0031, "coupling_taken_at": "Nb_Hf–O_i(-1)", "Sommerfeld_factor_at_300_K": 30.0}}, "agreement_between_methods": {"the_level_lies": {"in the gap's upper half": "HSE06, DD-r²SCAN, HISS and r²SCAN"}, "the_lower_barrier_on_the_curves_is": {"the electron's": "HSE06, DD-r²SCAN, HISS and r²SCAN"}, "the_electron's_capture_is": {"inverted": "HSE06, DD-r²SCAN, HISS and r²SCAN"}, "the_hole's_capture_is": {"inverted": "HSE06, DD-r²SCAN, HISS and r²SCAN"}, "range_of_λ_among_the_hybrids_as_percent_of_its_mean": 8}, "atoms_in_HSE06": {"orbital_that_takes_the_carrier": "By Löwdin's projections at x = 0.5 and one k-point, which can make like atoms differ, it has 75% on Nb1 (mostly d), and 1% on the half of the atoms that is furthest from the defect.", "bonds_and_near_distances_that_change_most_Å_from_-1_to_-2": ["Hf1–O12 2.374 → 2.528", "O2–Nb1 1.930 → 2.033", "O8–Nb1 2.463 → 2.362", "O1–Nb1 1.982 → 2.081", "O3–Nb1 1.954 → 2.049", "Hf1–O2 2.215 → 2.121"], "columns": "atom | place at x = 0, in Å from the defect's middle | move to x = 1, in Å | moments at x = 0 and 1, in μB | Bader charges likewise", "nearest_atoms": ["Nb1 | 0.26 0.93 0.23 | 0.08 0.05 -0.02 | 0.00 0.78 | 2.89 2.52", "O1 | -0.26 -0.93 -0.23 | -0.01 -0.02 -0.06 | 0.00 0.03 | -1.25 -1.30", "O2 | -1.00 0.29 1.54 | 0.02 -0.05 0.02 | 0.00 0.02 | -1.25 -1.30", "O3 | -1.18 2.22 -0.07 | -0.04 0.05 -0.02 | 0.00 0.03 | -1.28 -1.32", "O4 | -0.13 0.78 -1.81 | 0.03 0.01 -0.08 | 0.00 0.01 | -1.29 -1.32", "O5 | 2.03 0.05 -0.64 | 0.04 -0.05 -0.05 | 0.00 0.01 | -1.37 -1.38", "Hf1 | -2.18 -1.37 0.66 | 0.09 0.05 -0.02 | 0.00 0.01 | 2.77 2.75", "Hf2 | 0.79 -1.05 -2.19 | -0.02 0.00 0.00 | 0.00 0.01 | 2.77 2.76", "O6 | 1.09 2.49 1.66 | -0.01 0.06 0.06 | 0.00 0.02 | -1.39 -1.39", "O7 | 1.53 0.01 1.91 | 0.03 0.00 0.01 | 0.00 0.01 | -1.38 -1.39", "O8 | 1.56 2.68 -0.91 | -0.01 -0.01 0.01 | 0.00 0.01 | -1.38 -1.39", "O9 | -1.36 -3.17 0.07 | -0.01 -0.01 0.00 | 0.00 0.00 | -1.34 -1.35", "O10 | 1.61 -2.57 -0.90 | 0.00 -0.03 0.00 | 0.00 0.00 | -1.40 -1.40", "O11 | -0.88 -2.15 -2.59 | 0.00 -0.03 -0.02 | 0.00 0.00 | -1.36 -1.36", "O12 | -3.94 -2.58 1.70 | -0.04 -0.02 0.03 | 0.00 0.00 | -1.41 -1.41"]}, "curves_in_HSE06": {"columns": "x | Q in u½Å | the cell's energy in eV above its own minimum, of Nb_Hf–O_i(-1) | of Nb_Hf–O_i(-2). Brackets mark a point that the curve leaves out, as one charge's electrons are changing their state there or before it, and a dash one that wasn't obtained.", "points": ["-1.83 | -4.05 | 2.620 | –", "-1.37 | -3.04 | 1.416 | –", "-0.92 | -2.04 | 0.613 | (2.338)", "-0.46 | -1.02 | 0.148 | 1.435", "0.00 | 0.00 | 0.000 | 0.667", "0.25 | 0.55 | 0.042 | 0.373", "0.50 | 1.11 | 0.165 | 0.165", "0.75 | 1.66 | 0.366 | 0.041", "1.00 | 2.22 | 0.642 | 0.000", "1.46 | 3.24 | 1.340 | 0.138", "1.96 | 4.36 | 2.373 | 0.597", "2.48 | 5.50 | 3.714 | 1.399", "3.02 | 6.70 | 5.426 | 2.602"]}, "host_crystal": {"primitive_cell_Å": ["5.1136 0.0000 -0.0068", "0.0000 5.1816 0.0000", "-0.8647 0.0000 5.2237"], "supercell_matrix": [[-1, 2, -1], [1, 2, 1], [2, -1, -1]], "nearest_image_Å": 12.4, "means_over_directions_in_r²SCAN": {"optical_permittivity": 4.55, "static_permittivity": 17.6, "mean_longitudinal_optical_phonon_meV": 83}, "masses_of_one_band_and_valley_in_HSE06": {"electron": {"density_of_states": 1.6, "harmonic_mean": 1.3}, "hole": {"density_of_states": 3.1, "harmonic_mean": 2.7}}}, "run_times": ["HSE06 relaxation and search for lower electronic states in our DFT code, 3 runs (145 atoms): 37 to 39 s each on one H100.", "HSE06 in our DFT code: both charges' relaxations, the points of both curves, and the searches for lower electronic states (145 atoms): 218 s on one H100.", "HSE06 relaxation of the perfect supercell, and band edges in the primitive cell, in our DFT code (144 atoms): 19 s on one H200.", "HSE06 electron–phonon couplings with the band edges in our DFT code (145 atoms): 176 s on one H100.", "DD-r²SCAN in our DFT code: both charges' relaxations, the points of both curves, and the searches for lower electronic states (145 atoms): 356 s on one H100.", "DD-r²SCAN relaxation of the perfect supercell, and band edges in the primitive cell, in our DFT code (144 atoms): 17 s on one H200.", "HISS in our DFT code: both charges' relaxations, the points of both curves, and the searches for lower electronic states (145 atoms): 287 s on one H100.", "HISS relaxation of the perfect supercell, and band edges in the primitive cell, in our DFT code (144 atoms): 49 s on one H200.", "r²SCAN in our DFT code: both charges' relaxations, the points of both curves, and the searches for lower electronic states (145 atoms): 1,089 s on 32 vCPUs (AMD EPYC 9755).", "r²SCAN relaxation of the perfect supercell, and band edges in the primitive cell, in our DFT code (144 atoms): 20 s on 32 vCPUs (AMD EPYC)."]}